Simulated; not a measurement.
{"formula": "Rb2AuGaH6", "space_group": "Cm", "property": "Mössbauer parameters", "of": {"nucleus": "197Au"}, "method": {"name": "r²SCAN", "program": "dft", "known_error": "Those of linear gold(I) were 11 to 38% too small, and those of square-planar gold(III) up to 1.9 mm/s off, most of all where the measured one is near zero."}, "notes": ["Spin–orbit coupling is left out, which can move the gradients at and beside Au. In our tests it moved some heavy elements' by next to nothing, and Bi's in Bi₂Se₃ by over half.", "The line was fitted to shifts from −1.47 to +2.45 mm/s, so one outside that range may be further off.", "The remaining notes are on the crystal's structure and ground state.", "The gap in r²SCAN is typically 20 to 30% too narrow, by our tests.", "With spin–orbit coupling a gap in r²SCAN is usually too narrow, so it needn't be nearer the real one than the gap without."], "structure": {"cell": {"a": 8.514, "b": 8.515, "c": 6.152, "beta": 125.43}, "sites": [["Rb", "4b", 0, 0.2457, 0], ["Au", "2a", 0.0841, 0, 0.586], ["Ga", "2a", 0.5141, 0, 0.513], ["H", "2a", 0.2198, 0, 0.9133], ["H", "2a", 0.6495, 0, 0.4127], ["H", "2a", 0.6517, 0, 0.8313], ["H", "2a", 0.9466, 0, 0.2598], ["H", "4b", 0.3898, 0.1555, 0.4186]], "relaxed_in": "r²SCAN", "starting_structure": "a calculated one from the Alexandria database"}, "values": {"sites": {"Au": {"isomer_shift_mm_per_s": null, "quadrupole_splitting_mm_per_s": -10.69, "Vzz_1e21_V_per_m2": -101, "asymmetry": 0.02, "Vzz_axis": "towards a neighbouring H"}}}, "ground_state": {"method": "r²SCAN", "program": "dft", "energy_above_hull_meV_per_atom": 32, "magnetic_order": "none"}, "notes_on_the_results": {"notes": ["The parameters are for atoms at rest. Velocities are for the γ ray of 77.3 keV. The splitting has the sign of eQVzz, for the ground level's tabulated quadrupole moment Q of +547 mb (Stone, IAEA, INDC(NDS)-0833, 2021).", "At Au the isomer shift comes out as +5.56 mm/s.", "By Löwdin's projections in the DFT code, Au's d orbitals hold 9.74 electrons, and dxy + dx²−y² − (dxz + dyz)/2 − dz² is +0.24, with z along the axis of Vzz. These counts move charge from anions to cations, so they compare only between sites with like neighbours, and to about 0.03 electron. A positive imbalance makes Vzz more positive, but uneven p orbitals, which aren't counted, often outweigh it.", "The isomer shift is against a source in Pt, from the density at the nucleus by a straight line that is fitted to the measured shifts of 12 sites. It misses those by nearly a fifth of their range, so the shift isn't given as a value."]}, "run_times": {"this_property": ["r²SCAN single point with electric field gradients (10 atoms, 6×6×6 k-mesh): 82 s on 4 vCPUs (Intel Xeon).", "r²SCAN single point (10 atoms, 6×6×6 k-mesh): 23 s on 4 vCPUs (Intel Xeon).", "Together these used 7.0 vCPU-minutes."]}}